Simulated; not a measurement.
{"formula": "La5InS8", "space_group": "I-4", "property": "relaxed structure and formation energy", "method": {"name": "r²SCAN", "program": "dft", "known_error": "On compounds other than oxides and halides in our tests, it missed measured formation enthalpies by 0.06 eV per atom and volumes by 1.6% on average. Its competing phases and elements may have used any of our builds. Put on one zero, their energies agreed within 0.13 meV per atom in nine of ten, but about one magnetic run in fifty ended in another state."}, "notes": ["A learned potential took the relaxation's first steps, and DFT finished it. No distortion of lower symmetry was looked for, except any that an order of spins or orbitals brings, so the crystal may be unstable against one.", "The hull is built from a list of measured and predicted phases of these elements, in the same method. Most of those were relaxed by a learned potential and then loosely by DFT, which in a few left the potential's cell as it was.", "A label such as La1 counts that element's sites, in the structure's order.", "Our list of phases has no other structure of this formula, so none was compared."], "values": {"formation_energy_eV_per_atom": -2.259, "energy_above_hull_meV_per_atom": 38, "cohesive_energy_eV_per_atom": 5.52, "band_gap_eV": 1.05, "gap_is_direct": false, "least_direct_gap_eV": 1.44, "density_g_per_cm3": 5.16, "volume_Å3_per_atom": 24.5, "magnetic_order": "none", "dimensions_of_bonding": 3, "is_polar": false, "nearest_neighbours_Å": {"La–S": 2.89, "In–S": 3.08}, "neighbours": {"La1": "8 S (4 at 2.93 and 4 at 3.09 Å)", "La2": "8 S at 2.89 to 3.26 Å", "In": "8 S (4 at 3.08 and 4 at 3.25 Å)", "S1": "5 La at 2.89 to 3.26 Å and 1 In at 3.25 Å", "S2": "5 La at 2.92 to 3.13 Å and 1 In at 3.08 Å"}, "lowest_mixture_of_other_formulas": [{"formula": "La2S3", "space_group": "Pnma", "share_of_atoms": 0.893, "formation_energy_eV_per_atom": -2.517, "structure_is_from": "the Materials Project"}, {"formula": "InS", "space_group": "P6_3/mmc", "share_of_atoms": 0.071, "formation_energy_eV_per_atom": -0.707, "structure_is_by_analogy": true}, {"formula": "In", "share_of_atoms": 0.036}], "energy_above_that_mixture_meV_per_atom": 38}, "structure": {"cell": {"a": 8.864, "c": 8.732}, "sites": [["La", "2a", 0, 0, 0], ["La", "8g", 0.1342, 0.248, 0.6198], ["In", "2c", 0, 0.5, 0.25], ["S", "8g", 0.0745, 0.3166, 0.9371], ["S", "8g", 0.0768, 0.1645, 0.3015]], "relaxed_in": "r²SCAN", "before_relaxation": {"source": "a calculated one from the Alexandria database", "space_group": "I-4", "cell": {"a": 8.854, "c": 8.715}, "sites": [["La", "2a", 0, 0, 0], ["La", "8g", 0.134, 0.2484, 0.6194], ["In", "2c", 0, 0.5, 0.25], ["S", "8g", 0.0754, 0.3169, 0.9373], ["S", "8g", 0.0771, 0.163, 0.3009]]}}, "notes_on_the_results": {"notes": ["Through its 8 S, La1 shares faces with 8 La, edges with 4 In, and corners with 8 La. Through its 8 S, La2 shares faces with 6 La and 2 In, edges with 4 La, and corners with 6 La and 2 In. Through its 8 S, In shares faces with 8 La, edges with 4 La, and corners with 8 La.", "The formation energy is relative to double hcp La, tetragonal In and orthorhombic S₈.", "The InS in the mixture lies 5 meV per atom below a measured form, which is in space group Pnnm (COD 1540925).", "The relaxed crystal is itself among the listed phases, one built by analogy.", "No moments survive from a start with parallel spins.", "The band gap is indirect, from the zone-boundary point k = (0.5, 0.5, 0) to Γ. The least direct gap lies at a point near k = (0.44, 0.4, 0). Here k is in the reciprocal axes of the conventional cell.", "At its size, the gap in r²SCAN is typically 20 to 40% too narrow, by our tests, and can be under half the real one."]}, "run_times": {"relaxation_and_ground_state": ["The learned potential PET-MAD, first guess at the structure, which DFT may not use (14 atoms): 11 s on 4 vCPUs (AMD EPYC).", "r²SCAN single point (14 atoms, 3×3×3 k-mesh, spin-polarised): 16 s on 4 vCPUs (AMD EPYC).", "r²SCAN relaxation (14 atoms, 3×3×3 k-mesh, 5 steps): 19 s on 4 vCPUs (AMD EPYC).", "r²SCAN relaxation (14 atoms, 108 k-points, 2 steps): 11 s on 16 vCPUs (AMD EPYC).", "r²SCAN single point with band energies (14 atoms, 3×3×3 k-mesh, bands at 45 k-points): 12 s on 16 vCPUs (AMD EPYC).", "r²SCAN single point with band energies, 2 runs (14 atoms, 3×3×3 k-mesh): 14 s (bands at 8 k-points) and 17 s (bands at 15 k-points) on 4 vCPUs (AMD EPYC).", "Together these used 11 vCPU-minutes."]}}